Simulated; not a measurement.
{"formula": "In2AlSb3", "space_group": "I-4m2", "property": "point defect", "of": {"defect": "Mn on In's site"}, "method": {"name": "HSE06 supercell at one k-point, with the atoms held where r²SCAN+rVV10 left them after a search in PBEsol, and corrected for its size", "program": "VASP 6.6.1, with our DFT code for the band gap and the permittivities, our DFT code for the step to the valence-band top, and pydefect 0.10.1 for the correction", "known_error": "Twelve levels of V to Ni in five semiconductors, none an oxide or halide, lay 0.2 eV too near the valence band on average and up to 0.75. Any check of this hybrid's levels against measurement, here or in the notes, used r²SCAN's step from the supercell's highest filled level to the valence-band top. None was repeated with the hybrid's own step, which is used here. That step is calculated in our DFT code, and is taken to be the same in VASP."}, "notes": ["Charges from +4 to −4 were calculated, in a supercell of 54 atoms whose images lie 13.6 Å apart. There, at one mean-value k-point, away from Γ, VASP relaxed 49 defect structures with PBEsol, and then, with r²SCAN+rVV10, the best at each charge that the defect held. A relaxation stops, often at its first step in the second functional, once it is predicted to gain under 4 meV more in the first or 8 meV in the second, and that gain is counted. One that runs out of steps may have up to 50 meV left. The size correction (after Kumagai and Oba) uses a static permittivity of 14.4 to 14.7 by axis.", "Where Mn has a partly filled d or f shell, its levels are less sure, since its structures and spins are r²SCAN's, and a hybrid too can misplace such a shell.", "Only the nearest neighbours are listed, so longer bonds may be left out.", "The remaining notes are on the crystal's structure and ground state.", "Without spin–orbit coupling, a narrow gap in r²SCAN+rVV10 of a compound of Sb, Te, Hg or Tl can be too wide as well as too narrow.", "With spin–orbit coupling a gap in r²SCAN+rVV10 is usually too narrow, so it needn't be nearer the real one than the gap without."], "caution": "Some of these results are doubtful; see the notes after them.", "values": {"host_band_gap_eV": 0.94, "stable_charges": [0, -1], "transition_levels": [{"charges": "0/-1", "above_valence_band_eV": null, "below_conduction_band_eV": null}]}, "structure": {"cell": {"a": 4.519, "c": 19.214}, "sites": [["In", "4e", 0, 0, 0.3365], ["Al", "2a", 0, 0, 0], ["Sb", "2c", 0, 0.5, 0.25], ["Sb", "4f", 0, 0.5, 0.5762]], "relaxed_in": "r²SCAN+rVV10", "starting_structure": "a calculated one, made by putting other elements into a structure from the Materials Project or the Crystallography Open Database and relaxing it with the learned potential PET-OMat"}, "ground_state": {"method": "r²SCAN+rVV10", "program": "our DFT code", "energy_above_hull_meV_per_atom": 8, "magnetic_order": "none"}, "notes_on_the_results": {"notes": ["VASP then ran HSE06 on three of the defect's structures and on the perfect cell, with the atoms held. Those are the states that were stable in r²SCAN or might become so, and the hybrid hasn't tested any other charge. The valence-band top is the perfect cell's highest level, moved by HSE06's own step from its k-point to the true top, and the gap of 0.9 eV is HSE06's by our DFT code. These values leave out spin–orbit coupling, which narrows the ground state's gap by 0.21 eV. The step from the perfect cell's highest filled level to the valence-band top is 0.21 eV, by two HSE06 runs in our DFT code on r²SCAN+rVV10's structures: the perfect supercell at its one k-point, and the crystal's own cell on a k-mesh. Having only one k-point shifts that level, usually downwards through the exact exchange, and counting the step from it cancels that error.", "A carrier is widely spread in the hybrid. In so small a cell its exchange with itself and the size correction then make its level too deep, so that isn't settled. In our tests such acceptors came out 0.15 to 0.35 eV deeper than measured.", "As the Fermi level rises through the gap, the defect's charge goes from 0 to −1. (0/−1) isn't settled, and came out 0.10 eV above the valence-band top and 0.84 eV below the conduction-band bottom. No positive state was found to be stable in the gap (though the crossing (+1/0) lies only 0.35 eV inside the valence band).", "Counting from the valence-band top, the study from r²SCAN+rVV10's energies, in the same gap, has (0/−1) at 0.12 eV.", "At a charge of 0, with four unpaired electrons and 88% of the atoms' spin on one Mn, it has 4 Sb at 2.68 to 2.71 Å, where In had 4 Sb at 2.81 Å. At a charge of −1, with five unpaired electrons and 96% of the atoms' spin on one Mn, it has 4 Sb at 2.70 Å, where In had 4 Sb at 2.81 Å.", "At a charge of 0 a carrier has a wide orbital, which in so small a cell gains up to 0.07 eV too much by exchange with itself, so it may be bound that much less."]}, "run_times": {"this_property": ["Our DFT code, r²SCAN single point, 2 runs (6 atoms): 7 s (75 k-points) and 12 s (243 k-points) on 4 vCPUs (AMD EPYC).", "Our DFT code, r²SCAN single point with band energies, 3 runs (6 atoms, 147 k-points): from 7 s (bands at 4 k-points) to 18 s (bands at 65 k-points) on 4 vCPUs (AMD EPYC), summing to 33 s.", "Our DFT code, HSE06 single point (6 atoms, 72 k-points): 26 s on 16 vCPUs (AMD EPYC).", "Our DFT code, r²SCAN DFPT Γ-point phonons, permittivity and Born charges with their ground state (6 atoms, 243 k-points, further k-points of its own for the field's response): 49 s on 16 vCPUs (AMD EPYC).", "pydefect, finite-size charge corrections, 50 runs: 2 to 3 s each on 4 vCPUs, summing to 1.9 min.", "Our DFT code, HSE06 single point of the perfect supercell for the step to the valence-band top (54 atoms, 1 k-point): 38 s on 16 vCPUs (Intel Xeon).", "Our DFT code, HSE06 single point with band edges for the step to the valence-band top (6 atoms, 108 k-points): 25 s on 16 vCPUs (Intel Xeon).", "Its runs, timed or not, include those on the perfect crystal, and the semilocal search for the defect's structures."]}}